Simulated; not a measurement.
{"material": "amorphous Si₆₈Al₃₂ oxide", "nominal_atomic_percent": {"Al": 11.27, "O": 64.79, "Si": 23.94}, "how_its_cells_were_made": "The learned potential PET-MAD-S 1.6 cooled 6 melts of about 100 atoms (starting temperature 4000 to 4500 K) at 89 to 98 K/ps, with its pressure corrected to DFT's, to 45% of their starting temperature, and then to 300 K in a few ps. VASP, in r²SCAN+rVV10 without spin, then relaxed each glass's atoms and volume at 0 K. Springs kept the hot anions from pairing. So fast a quench leaves more disorder than a real glass has, and the composition may really crystallise or unmix.", "cell": "Number 5 of 6. One cell's values scatter about the glass's.", "atoms_in_the_cell": {"Al": 10, "O": 63, "Si": 24}, "structure": {"method": "A learned potential's quench, last relaxed in r²SCAN+rVV10 by our DFT code.", "cubic_cell_side_angstrom": 11.064, "positions_angstrom": {"Al": [[6.33, 7.24, 10.97], [1.08, 4.01, 4.21], [2.14, 7.28, 4.22], [10.79, 1.06, 8.56], [9.04, 10.1, 1.9], [5.54, 4.08, 7.87], [8.12, 8.26, 6.36], [11.06, 6.14, 2.84], [2.57, 5.59, 7.32], [9.71, 3.08, 10.05]], "O": [[1.09, 5.83, 4.24], [9.82, 9.17, 0.64], [6.69, 8.0, 9.52], [9.81, 8.61, 6.22], [7.07, 4.3, 7.15], [8.94, 1.53, 4.91], [6.63, 1.05, 5.78], [7.81, 6.67, 0.55], [6.41, 3.6, 1.05], [0.1, 2.92, 5.15], [1.35, 10.38, 2.02], [0.24, 7.34, 10.49], [9.44, 1.26, 9.79], [5.43, 9.18, 3.17], [6.91, 1.75, 10.39], [0.75, 9.86, 10.07], [10.62, 2.92, 8.44], [8.24, 3.94, 10.12], [3.44, 1.08, 2.28], [8.5, 0.48, 1.1], [0.13, 0.25, 5.14], [10.85, 5.43, 8.82], [1.38, 9.06, 4.34], [8.64, 3.65, 2.4], [6.18, 4.28, 3.58], [4.87, 2.62, 7.2], [10.5, 10.67, 7.7], [2.54, 0.41, 4.5], [1.33, 4.46, 6.91], [7.26, 8.37, 4.91], [10.19, 9.75, 3.14], [2.23, 6.33, 8.83], [2.16, 9.89, 6.54], [2.87, 6.74, 5.87], [6.89, 1.9, 3.18], [3.2, 9.95, 8.84], [7.63, 10.67, 3.71], [0.86, 7.65, 2.48], [5.46, 6.39, 5.18], [6.8, 6.63, 2.95], [0.07, 4.35, 2.66], [9.68, 4.66, 6.67], [4.46, 8.41, 6.94], [5.08, 7.5, 1.0], [9.45, 6.6, 2.66], [10.5, 3.07, 0.5], [10.56, 1.81, 2.88], [4.4, 5.56, 7.37], [5.66, 4.07, 9.61], [1.42, 0.97, 8.85], [3.51, 7.46, 3.2], [7.56, 9.46, 7.5], [4.52, 1.86, 4.71], [7.59, 10.36, 10.03], [4.47, 0.02, 6.76], [7.98, 5.49, 4.99], [2.46, 3.09, 3.75], [0.49, 8.0, 8.0], [2.68, 0.31, 11.01], [7.84, 8.74, 2.26], [8.04, 6.76, 7.23], [9.47, 8.78, 9.13], [3.66, 9.54, 1.46]], "Si": [[8.08, 7.06, 2.06], [5.09, 1.42, 6.17], [2.04, 10.8, 9.65], [3.62, 9.83, 7.28], [7.03, 3.36, 2.52], [7.71, 9.12, 9.03], [7.49, 1.07, 4.42], [6.95, 9.2, 3.62], [4.47, 6.9, 6.32], [6.78, 3.38, 10.54], [10.15, 3.16, 2.04], [1.52, 10.51, 5.2], [3.23, 1.69, 3.78], [2.8, 10.89, 1.47], [10.5, 1.6, 4.52], [0.71, 6.76, 9.05], [10.64, 8.82, 10.44], [6.59, 5.7, 4.23], [8.18, 5.29, 6.6], [10.93, 4.33, 7.61], [4.41, 8.33, 2.21], [0.57, 9.22, 2.83], [10.39, 9.08, 7.61], [8.09, 0.69, 10.63]]}}, "density": {"method": "The volume that VASP's r²SCAN+rVV10 gave after the learned potential's quench.", "known_error": "It was 4% from the measured density (root mean square) in 45 oxide glasses and dense films.", "g_per_cm3": 2.39}, "thermal_conductivity": {"method": "Calculated by the harmonic theory of Allen and Feldman, in r²SCAN+rVV10 without spin, by our plane-wave PAW DFT code. That relaxed the cell's atoms again at its volume, to 0.003 eV/Å, and found its force constants by perturbation theory, at 500 eV and Γ. They were interpolated to 4×4×4 wavevectors, with the long-ranged forces of the Born charges. A mode's diffusivity sums its couplings to the others by the heat flux, and we gave that sum's delta function a Gaussian's standard deviation of 1.5 meV, which is four spacings of the lower half of the modes. The modes have Bose–Einstein statistics, and the structure is frozen at every temperature. Anharmonicity, the long free paths of sound waves, any electrons' heat and a film's interfaces are left out.", "known_error": "It usually reads low, and it failed its check on films. For about 55 bulk oxide glasses at room temperature, it gave a median 0.8 of the measured value, and 0.65 to 1.1 for eight in ten. About a quarter of those were measured as diffusivities, which we multiplied by our own heat capacities. For 19 oxide and nitride films the median was 0.8 too, but that range was 0.5 to 1.6, and it predicted the changes between one laboratory's films no better than assuming none. In–Zn and In–Ga–Zn oxides read 0.45 to 0.75, and no oxide of Hf or Zr could be checked. Other temperatures are nearly unchecked, and the cold values can be much lower still, as Si₃N₄'s was at 100 K.", "at_300_k_w_per_m_k": 0.905, "along_x_y_and_z_at_300_k_w_per_m_k": [0.885, 0.988, 0.842], "by_temperature_w_per_m_k": {"100 K": 0.428, "150 K": 0.609, "200 K": 0.739, "250 K": 0.834, "300 K": 0.905, "400 K": 1.0, "500 K": 1.07, "600 K": 1.11}}, "dielectric_response": {"method": "Perturbation theory in r²SCAN+rVV10 by our DFT code, on a shifted 2×2×2 mesh, with the ions' part from the harmonic modes at Γ. One soft mode can dominate that part in a cell.", "known_error": "These weren't themselves checked against measurements. In 356 oxide cells both constants were a median 2% above those of a method in VASP, whose static constant erred by about 25% against measured oxides. That one was 1.6 to 1.8 times too high for five of nine films with much La or Zr, and only 0.4 to 0.6 of the four highest measured constants, those of Nb₂O₅, SrTa₂O₆, LaLuO₃ and a bismuth borate.", "electronic_dielectric_constant": 2.28, "static_dielectric_constant": 4.87, "mean_born_charges_e": {"Al": 2.67, "O": -1.63, "Si": 3.17}}, "run_times": ["r²SCAN+rVV10 relaxation, perturbation theory with a field and Allen–Feldman sums in our DFT code (97 atoms): 353 s on 16 vCPUs (AMD EPYC)."]}